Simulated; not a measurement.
{"formula": "V4Sn2CN", "space_group": "P-3m1", "property": "magnetic ordering temperature, exchange couplings and magnons", "method": {"name": "r²SCAN linear response, with a classical Monte Carlo", "program": "The DFT code and UppASD 6.0.2"}, "notes": ["The spins are turned slightly, with all the electrons free to relax, and the energy is mapped on E = −Σ J e·e over pairs of unit vectors, so a positive J favours parallel spins.", "The Curie–Weiss temperature is much rougher than an ordering temperature, and can have the wrong sign where couplings compete.", "A coupling's neighbours are the number of such pairs that an atom of its first site has, on average.", "An element's sites are numbered as they come in the structure.", "The values leave out spin–orbit coupling.", "The remaining notes are on the crystal's structure and ground state.", "r²SCAN can give a metal moments that are too large, or that the real one lacks, and can choose the wrong order."], "caution": "Some of these results are doubtful; see the notes after them.", "structure": {"cell": {"a": 3.12, "c": 12.949}, "sites": [["V", "2d", "1/3", "2/3", 0.0766], ["V", "2d", "1/3", "2/3", 0.4261], ["Sn", "2d", "1/3", "2/3", 0.7503], ["C", "1a", 0, 0, 0], ["N", "1b", 0, 0, 0.5]], "relaxed_in": "r²SCAN", "starting_structure": "a calculated one from the Open Quantum Materials Database"}, "values": {"neel_temperature_K": 555, "mean_field_temperature_K": 1150, "curie_weiss_temperature_K": -574, "model_keeps_the_order": true, "magnon_bandwidth_meV": 476, "mean_spins_with_what_they_induce_μB": {"V1": 0.7, "V2": 1.5}, "chief_couplings": [{"pair": "V2–V2", "distance_Å": 2.63, "neighbours": 3, "spins": "opposed", "J_meV": -70.4}, {"pair": "V2–V2", "distance_Å": 3.12, "neighbours": 6, "spins": "parallel", "J_meV": 12.2}, {"pair": "V2–V2", "distance_Å": 4.08, "neighbours": 3, "spins": "opposed", "J_meV": -8.7}, {"pair": "V1–V1", "distance_Å": 2.68, "neighbours": 3, "spins": "opposed", "J_meV": -7.1}, {"pair": "V1–V1", "distance_Å": 3.12, "neighbours": 6, "spins": "parallel", "J_meV": 1.4}, {"pair": "V1–V1", "distance_Å": 4.11, "neighbours": 3, "spins": "opposed", "J_meV": -5.1}, {"pair": "V1–V2", "distance_Å": 4.53, "neighbours": 1, "spins": "parallel", "J_meV": 26.1}]}, "ground_state": {"method": "r²SCAN", "program": "dft", "energy_above_hull_meV_per_atom": 85, "magnetic_order": "antiferromagnetic"}, "notes_on_the_results": {"notes": ["The state that began with all its spins parallel has moments of quite other sizes, and lies 58 meV per spin above this order in r²SCAN, which is far less than in the model. So its spins don't follow the model, and none of these values can be relied on.", "In this calculation it is a metal.", "All of one atom's couplings add up to: V1 +69.8, V2 +309 meV. In such a sum each counts as positive where it favours this order. The model fades them out between 12 and 24 Å, and each sum is of the faded ones, though the chief couplings are given whole. In the model, parallel spins lie 143 meV per spin above this order, with the structure held.", "In the model this order is stable against every small turn, so no spiral, canting or other order lies lower.", "Near its ordering temperature its more weakly coupled spins have lost most of their order, which loosens the ties among the rest. So that temperature is from a second Monte Carlo, on a larger sample that is shaped for the stiffness left there. It is only an estimate, and may be the temperature at which the order spreads across one of that sample's layers. Pairs with the small moments of V1 carry 41% of the couplings. Such moments change their size as they turn, which the model leaves out, so the temperatures are rough.", "The magnons are from linear spin-wave theory without anisotropy, and long waves travel at 61 km/s. But the long waves depend too much on distant couplings for that to be given as a value. The higher magnons would be broadened by the electrons' spin flips.", "The response is on a k-mesh of 972 points, with a smearing of 0.1 eV.", "A metal's distant couplings converge slowly. In our test on 142 metals of up to 16 atoms, by the force theorem, a k-mesh 1.5 times as fine, with the couplings faded out by 36 Å, changed the mean-field temperature by a median 1%. It changed those stiffnesses and magnon speeds that we would give as values by a median 3%, and one in ten by over 14%, and it reversed the order's stability against small turns in 9 of the metals."]}, "run_times": {"this_property": ["r²SCAN single point (8 atoms, 225 k-points, spin-polarised, light settings): 20 s on 4 vCPUs (Intel Xeon).", "r²SCAN single point with exchange couplings (8 atoms, 972 k-points, spin-polarised): 7.2 min on 8 vCPUs (Intel Xeon).", "UppASD, classical Heisenberg Monte Carlo temperature scan with the model's ground state and spin waves (4 spins and 4,233 couplings per cell, supercells of some thousands of spins): 8.7 min on 4 vCPUs (Intel Xeon).", "UppASD, classical Heisenberg Monte Carlo temperature scan on a larger sample (a supercell of some tens of thousands of spins): 37 min on 16 vCPUs (Intel Xeon).", "Together these used 11 vCPU-hours."]}}